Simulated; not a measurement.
{"formula": "K2Se", "space_group": "Fm-3m", "property": "relaxed structure and ground state", "method": {"name": "BEEF-vdW", "program": "VASP 6.6.1", "in_general": "The crystal is relaxed with density functional theory in VASP, a plane-wave PAW code, using BEEF-vdW, a nonlocal van der Waals functional that was trained on molecules, solids and surfaces, with spin. DFT starts from a learned potential's guess (PET-MAD or PET-OMat) where that lies near the starting structure, and from the starting structure too where the guess goes far. A few collinear magnetic orders are tried wherever a moment survives, and the relaxation keeps the starting symmetry unless such an order lowers it. All this is at 0 K, for perfectly ordered crystals, without zero-point energy, spin–orbit coupling or a Hubbard U. VASP gives the energies, forces and stresses, and our own optimiser moves the atoms and the cell, with the stress corrected for the finite cutoff."}, "values": {"volume_Å3_per_atom": 39.84, "density_g_per_cm3": 2.18, "formation_energy_eV_per_atom": -1.147, "band_gap_eV": 2.03, "least_direct_gap_eV": 2.12, "magnetic_order": "none"}, "structure": {"cell": {"a": 7.819}, "sites": [["K", "8c", 0.25, 0.25, 0.25], ["Se", "4a", 0, 0, 0]], "relaxed_in": "BEEF-vdW", "starting_structure": "a measured one from the Crystallography Open Database", "before_relaxation": {"space_group": "Fm-3m", "cell": {"a": 7.676}, "sites": [["K", "8c", 0.25, 0.25, 0.25], ["Se", "4a", 0, 0, 0]]}}, "measured": ["Measured at an unlisted temperature: a = 7.676 Å (Zintl et al., Zeitschrift für Elektrochemie und angewandte physikalische Chemie 40, 588, 1934; COD 1011376). Cells that old were often given in kX units, and so may be 0.2% too short. The relaxed volume is 5.7% larger."], "notes_on_the_results": {"notes": ["Relaxed K₂Se: space group Fm-3m, 3 atoms in the primitive cell, 39.84 Å³ per atom, 2.18 g/cm³", "Neighbours: K has 4 Se at 3.39 Å [KSe₄ tetrahedron]. Se has 8 K at 3.39 Å [SeK₈ cube]. The shortest K–K distance is 3.91 Å.", "Formation energy: −1.147 eV per atom, from bcc K (space group Im-3m) and trigonal Se (space group P3_121).", "Magnetism: no moments survive from a start with parallel spins.", "Band gap (BEEF-vdW): 2.03 eV, indirect, from a point near k = (0.72, 0.72, 0) to Γ. The least direct gap is 2.12 eV, at Γ. Here k is in the reciprocal axes of the conventional cell."]}, "run_times": {"this_calculation": ["VASP, BEEF-vdW single point (3 atoms, 4×4×4 k-mesh, spin-polarised, light settings): 36 s on 16 vCPUs (AMD EPYC).", "The learned potential PET-OMat, finite-difference Hessian to precondition DFT's relaxation, 2 runs (3 atoms): 10 to 12 s each on 4 vCPUs (AMD EPYC).", "VASP, BEEF-vdW relaxation, 2 runs (3 atoms, 3 steps): 66 s (6×6×6 k-mesh) and 80 s (4×4×4 k-mesh) on 16 vCPUs.", "VASP, BEEF-vdW single point with band energies (3 atoms, 4×4×4 k-mesh, bands at 44 k-points): 34 s on 16 vCPUs (AMD EPYC).", "Together these used 59 vCPU-minutes."]}}